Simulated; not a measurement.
{"formula": "CaAlSnH", "space_group": "P3m1", "property": "refractive index and optical absorption", "method": {"name": "r²SCAN by independent particles, moved to HSE06's gap, without excitons, local fields, phonons or spin–orbit coupling", "program": "dft", "known_error": "In our tests on 54 crystals with direct gaps over 1.2 eV, it missed the refractive index measured below the gap by 3% on average, while Abbe numbers were about a quarter too high, and absorption near the edge was often only half the measured."}, "notes": ["The remaining notes are on the crystal's structure and ground state.", "With spin–orbit coupling a gap in r²SCAN is usually too narrow, so it needn't be nearer the real one than the gap without."], "caution": "Some of these results are doubtful; see the notes after them.", "structure": {"cell": {"a": 4.409, "c": 4.91}, "sites": [["Ca", "1a", 0, 0, 0], ["Al", "1b", "1/3", "2/3", 0.4203], ["Sn", "1c", "2/3", "1/3", 0.5653], ["H", "1b", "1/3", "2/3", 0.072]], "relaxed_in": "r²SCAN", "starting_structure": "a calculated one, made by putting other elements into a structure from the Materials Project or the Crystallography Open Database and relaxing it with the learned potential PET-OMat"}, "values": {"refractive_index_at_long_wavelengths": 3.6, "electronic_permittivity": 12.9, "refractive_index_at_589_nm": 4.88, "refractive_index_at_589_nm_by_polarisation": {"across c": 5.16, "along c": 4.24}, "birefringence_at_long_wavelengths": 0.449, "birefringence_at_589_nm": 0.919, "abbe_number": null, "onset_of_direct_absorption_at_1_per_μm_eV": 1.66, "onset_above_band_gap_eV": 0.77, "onset_of_direct_absorption_at_10_per_μm_eV": 1.98, "direct_absorption_at_589_nm_per_μm": 15, "efficiency_of_an_ideal_solar_cell_0.5_μm_thick_by_direct_absorption_percent": 12.7}, "ground_state": {"method": "r²SCAN", "program": "dft", "energy_above_hull_meV_per_atom": 13, "magnetic_order": "none"}, "notes_on_the_results": {"notes": ["Every transition is moved up by 0.17 eV, which makes the least direct gap 1.66 eV, as in HSE06. The band gap in HSE06 is 0.89 eV, and without phonons nothing is absorbed between the two.", "The transition across r²SCAN's least direct gap, at M, is allowed: its Kane energy 2|p|²/m is 1.27 eV, as a mean over polarisations (0.67 across c and 2.5 along c).", "The polarisations' onsets lie close together: their spread, from where one reaches 1 per μm to where all do, is 0.01 eV.", "Up to 9 eV, the mean ε₂, smoothed by 0.1 eV, has a peak of 31 at 2.9 eV.", "Light of 589 nm lies above the direct gap, so the index there is the real part of a complex one, which we haven't tested and which can change fast with the wavelength. The mean index rises by 0.9443 from 656 to 486 nm, for an Abbe number of 4.1, which doesn't count, since the crystal absorbs at or near those wavelengths.", "Sunlight (AM1.5G) offers 52.1 mA/cm² above the band gap of 0.89 eV, of which a film 500 nm thick on a mirror, with no reflection at its front, absorbs 23.4 by direct transitions. With only the radiative loss of a perfect absorber with that gap, a film's efficiency would be 12.7%. With so indirect a gap a real film also absorbs with a phonon's help, as silicon does, and could be far more efficient.", "Spin–orbit coupling, which is left out, narrows the band gap by 0.15 eV, but hardly changes the least direct one.", "The onsets share the error of HSE06's gap. In our tests on 27 semiconductors to which it gave under 1 eV, HSE06 missed the measured gap by 0.2 eV on average.", "The remaining notes are on the crystal's structure and ground state.", "At its size, the gap in r²SCAN is typically 20 to 40% too narrow, by our tests, and can be under half the real one."]}, "run_times": {"this_property": ["HSE06 single point with band energies (4 atoms, 180 k-points, bands at 3 k-points): 14 s on 16 vCPUs (Intel Xeon).", "r²SCAN single point with independent-particle optics (4 atoms, 448 k-points, 36 bands, k·p interpolation between the k-points): 30 s on 4 vCPUs (Intel Xeon).", "r²SCAN single point with independent-particle optics (4 atoms, 448 k-points, 1 k-point for the optics, 12 empty bands): 10 s on 4 vCPUs (Intel Xeon).", "Together these used 6.4 vCPU-minutes."]}}